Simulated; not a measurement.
{"formula": "Rb2NaInI4", "space_group": "P2/m", "property": "orbital make-up of the electronic states", "method": {"name": "r²SCAN+rVV10, with Löwdin's projections of the states", "program": "our DFT code", "known_error": "In our tests on 61 crystals, our DFT code and VASP agreed within 0.05 eV on a centre and 1 point on a share nine times in ten, but another choice of orbitals often changes a share by 10 to 60% of itself, and typically moves a centre by 0.1 eV, or by 0.3 for an early metal's d and 0.7 for a metal's p."}, "notes": ["Our DFT code projects the states on free atoms' orbitals, made orthogonal by Löwdin's method, and our own script averages over energy, so counts and shares are approximate.", "A shell's centre is the mean energy of the middle 80% of its filled states, over all its element's atoms, and its marks are the means around their 10% and 90% points. Its count includes its share of the bonds, so a formally empty shell has one too.", "Energies are from the valence-band top, and states are counted down to −17 eV. A shell may have gaps between its marks, so its centre is a mean and needn't be a level. Weight in a distant band can pull a mark far out, and the centre too.", "The shares of the highest filled and the lowest empty state are means over any states that are degenerate with them. Those within 0.3 eV can differ, since a flatter band nearby can outweigh that state.", "The rest of the states lies in shells that aren't named, such as most elements' outer s, or in no orbital, as between the atoms. Most metals' empty p shells aren't projected on, so their neighbours' counts and shares take in part of that weight.", "These states are calculated without spin–orbit coupling, which would split I 5p, In 5p and Rb 4p.", "The remaining notes are on the crystal's structure and ground state.", "The gap of a halide in r²SCAN+rVV10 is typically 25 to 35% too narrow, by our tests."], "structure": {"cell": {"a": 8.558, "b": 4.914, "c": 8.619, "beta": 109.07}, "sites": [["Rb", "1a", 0, 0, 0], ["Rb", "1f", 0, 0.5, 0.5], ["Na", "1e", 0.5, 0.5, 0], ["In", "1g", 0.5, 0, 0.5], ["I", "2m", 0.2783, 0, 0.7702], ["I", "2n", 0.2723, 0.5, 0.2446]], "relaxed_in": "r²SCAN+rVV10", "starting_structure": "a calculated one from the Alexandria database"}, "values": {"filled_shells": {"Rb 4p": {"electrons_per_atom": 6.0, "centre_eV": -10.72, "lower_mark_eV": -11.0, "upper_mark_eV": -10.5}, "In 5s": {"electrons_per_atom": 2.0, "centre_eV": -2.56, "lower_mark_eV": -4.1, "upper_mark_eV": -0.1}, "In 5p": {"electrons_per_atom": 1.0, "centre_eV": null, "lower_mark_eV": null, "upper_mark_eV": -1.9}, "I 5p": {"electrons_per_atom": 5.6, "centre_eV": -1.88, "lower_mark_eV": -2.8, "upper_mark_eV": -1.2}}, "shares_within_0.3_eV_of_the_valence_band_top_percent": {"I 5p": 57, "In 5s": 40, "the rest": 3}, "shares_within_0.3_eV_of_the_conduction_band_bottom_percent": {"In 5p": 65, "I 5p": 7, "the rest": 27}, "shares_of_the_highest_filled_state_percent": {"I 5p": 59, "In 5s": 38, "the rest": 2}, "shares_of_the_lowest_empty_state_percent": {"In 5p": 62, "I 5p": 6, "the rest": 33}}, "ground_state": {"method": "r²SCAN+rVV10", "program": "our DFT code", "energy_above_hull_meV_per_atom": 38, "magnetic_order": "none"}, "notes_on_the_results": {"notes": ["Part of In 5p lies far down, among the s bands, which pull its lower mark down to −12.1 eV, and can pull its centre too, which comes out at −3.58 eV, so neither is given as a value.", "The highest energy at which Rb 4p holds most of the states is −10.45 eV, and the next band begins 6.20 eV above that."]}, "run_times": {"this_property": ["Our DFT code, r²SCAN+rVV10 single point with density of states (8 atoms, 45 k-points, 539-point k-mesh for the density of states): 28 s on 16 vCPUs (Intel Xeon)."]}}